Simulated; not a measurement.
{"material": "amorphous Al₆₈Zr₂₀Y₁₂ oxide", "family": "amorphous high-κ oxides", "design": {"base": "Al", "second": "Y", "second_percent": 12, "third": "Zr", "third_percent": 20, "fourth": null, "fourth_percent": 0, "nitrogen": 0}, "nominal_atomic_percent": {"Al": 26.15, "O": 61.54, "Y": 4.62, "Zr": 7.69}, "method": "One cell of this glass, which learned potentials quenched from the melt and DFT then relaxed. One cell's values scatter about the glass's. Springs kept the hot anions from pairing. So fast a quench leaves more disorder than a real glass has, and the composition may really crystallise or unmix. VASP then calculated the cells in r²SCAN+rVV10 at one k-point, without spin. A cell counts as relaxed if no force is over 0.15 eV/Å. A learned potential proposes how the ions follow a strain or a field, and directions in which it slides are pinned. That can leave one cell's modulus a fifth too high. The moduli are Voigt's averages, an upper bound. Neighbours are counted within 1.32 times the cation's usual distance to its three nearest anions, and their means are over the cations. The mean bond length averages each kind of bond's median. The formation energy is from the elements' crystals and molecules, whose runs had their own cutoff and k-meshes, with no correction. The electrons' responses are plain r²SCAN's. The spectrum is of independent electrons on a finer mesh, with the empty bands raised by HSE06's shift. Tauc's line is fitted where α is 30,000 to 200,000 per cm, and no gap is given where it ends well below the cells' lowest transitions. The index is at 633 nm, from ε∞ in a finite field, with that spectrum's dispersion.", "check_against_measurements": {"summary": "Against measurements on dense films and bulk glasses of oxides and oxynitrides, this method's mean error, and its root-mean-square error in a change, were: density 1% low and 5% (45 cases); Young's modulus 18% low and 21% (29 cases); index 1% high and 3% (34 cases); dielectric constant κ 3% low and 37% (76 cases); Tauc gap 13% low and 23% (31 cases, and 1 with no value). Over amorphous materials of all sorts, they were 1% high and 2% for 50 bond lengths, and 1% high and 13% for 53 coordination numbers. No formation energy or thermal conductivity was compared.", "properties": {"density": {"bar": "met", "least_change_taken_as_resolved": "12%"}, "Young's modulus": {"bar": "missed, with an error in a change of 21% (23% among films), against a bar of 11% and 64% for predicting no change", "least_change_taken_as_resolved": "26%"}, "refractive index": {"bar": "missed, with an error in a change of 4.1% among films, against a bar of 3.5% and 19% for predicting no change", "least_change_taken_as_resolved": "7%"}, "dielectric constant κ": {"bar": "missed, with an error in a change of 37% (45% among films), against a bar of 15% and 90% for predicting no change", "least_change_taken_as_resolved": "57%"}, "Tauc gap": {"bar": "missed, with an error in a change of 23%, against a bar of 9% and 39% for predicting no change", "least_change_taken_as_resolved": "26%"}, "mean bond length": {"bar": "missed, with an error in a change of 2.7% among films, against a bar of 2% and 22% for predicting no change", "least_change_taken_as_resolved": "4%"}, "mean coordination number": {"bar": "missed, with an error in a change of 13% (15% among films), against a bar of 10% and 69% for predicting no change", "least_change_taken_as_resolved": "17%"}}}, "atoms_in_the_cell": {"Al": 26, "O": 61, "Y": 4, "Zr": 8}, "density_g_per_cm3": 3.933, "youngs_modulus_gpa": 122.735, "mean_coordination": 4.895, "mean_bond_length_angstrom": 1.948, "formation_energy_ev_per_atom": -3.369, "static_dielectric_constant": 11.998, "refractive_index": 1.83, "tauc_gap_ev": 5.438, "bulk_modulus_gpa": 98.56, "shear_modulus_gpa": 47.482, "electronic_dielectric_constant": 3.275, "hse06_gap_between_levels_at_gamma_ev": 5.453, "failures": [], "structure_from_the_learned_potential": {"cubic_cell_side_angstrom": 10.532, "positions_angstrom": {"Al": [[9.021, 9.709, 6.759], [5.372, 3.009, 5.476], [0.429, 9.206, 1.824], [1.003, 0.27, 7.801], [5.233, 7.146, 1.996], [1.622, 8.586, 9.264], [4.329, 7.631, 6.656], [4.701, 4.659, 8.227], [2.402, 7.013, 2.787], [9.323, 6.763, 6.945], [7.899, 1.415, 4.234], [2.884, 2.728, 8.143], [5.887, 4.246, 2.649], [10.401, 0.192, 4.35], [6.64, 6.434, 9.871], [2.611, 1.391, 5.382], [3.333, 6.701, 9.436], [3.185, 2.915, 3.417], [8.038, 4.346, 8.387], [1.174, 4.831, 2.177], [6.405, 5.666, 5.578], [9.638, 2.962, 6.26], [3.661, 4.685, 1.095], [8.338, 7.033, 1.979], [8.699, 5.305, 4.336], [5.174, 2.301, 10.439]], "O": [[8.174, 6.594, 0.274], [6.441, 0.618, 8.348], [10.181, 0.109, 2.638], [7.986, 2.066, 2.627], [7.265, 4.593, 1.59], [4.624, 9.248, 7.336], [1.477, 0.017, 5.082], [2.892, 7.308, 5.694], [9.452, 1.499, 5.128], [9.772, 4.152, 4.985], [4.774, 3.499, 3.91], [4.578, 2.83, 8.835], [8.076, 6.333, 5.759], [7.732, 10.29, 3.619], [9.816, 9.29, 5.26], [8.08, 10.012, 9.987], [2.072, 1.467, 7.163], [7.36, 9.669, 6.231], [5.377, 7.19, 0.276], [1.364, 9.099, 7.461], [0.244, 6.729, 6.013], [8.929, 3.488, 9.626], [2.404, 3.481, 1.929], [1.769, 5.568, 3.672], [6.792, 7.443, 2.808], [1.969, 10.181, 1.562], [2.077, 2.999, 4.793], [3.966, 1.004, 0.324], [4.909, 3.361, 1.275], [5.196, 9.804, 4.588], [3.06, 4.295, 7.384], [9.162, 5.694, 8.291], [1.842, 2.846, 9.596], [6.478, 4.939, 8.956], [6.647, 1.825, 5.326], [0.351, 8.532, 0.023], [9.003, 8.664, 1.591], [6.089, 9.958, 1.311], [4.44, 6.523, 8.012], [9.361, 6.136, 3.005], [1.493, 0.041, 9.461], [2.243, 5.999, 1.278], [5.627, 4.42, 6.53], [6.96, 4.76, 4.156], [4.679, 5.546, 2.346], [0.35, 3.673, 7.297], [3.326, 8.45, 9.763], [5.611, 7.194, 5.508], [3.35, 1.202, 3.63], [6.921, 1.998, 0.046], [3.818, 5.08, 9.928], [1.15, 8.214, 3.204], [1.59, 6.678, 8.986], [8.191, 2.94, 7.327], [9.323, 8.314, 7.774], [10.457, 4.268, 1.118], [3.861, 8.015, 2.636], [9.744, 0.505, 7.719], [4.258, 1.785, 6.14], [9.403, 1.366, 0.385], [6.989, 7.86, 8.924]], "Y": [[5.497, 9.297, 9.635], [4.109, 10.197, 2.388], [0.534, 4.652, 9.283], [1.579, 4.903, 5.809]], "Zr": [[6.757, 8.732, 4.491], [8.919, 8.246, 9.821], [8.082, 0.108, 1.547], [1.971, 1.252, 0.391], [1.259, 8.381, 5.465], [5.617, 0.269, 6.572], [8.65, 3.309, 1.121], [8.258, 1.438, 9.108]]}}, "structure_relaxed_by_dft": {"cubic_cell_side_angstrom": 10.527, "positions_angstrom": {"Al": [[9.014, 9.702, 6.745], [5.368, 3.012, 5.475], [0.429, 9.186, 1.813], [0.996, 0.27, 7.798], [5.235, 7.14, 1.995], [1.621, 8.588, 9.259], [4.331, 7.63, 6.664], [4.693, 4.658, 8.229], [2.416, 7.01, 2.801], [9.327, 6.761, 6.949], [7.892, 1.411, 4.228], [2.892, 2.714, 8.134], [5.878, 4.242, 2.654], [10.398, 0.183, 4.338], [6.628, 6.434, 9.86], [2.608, 1.383, 5.375], [3.346, 6.708, 9.456], [3.172, 2.914, 3.414], [8.043, 4.352, 8.381], [1.174, 4.837, 2.17], [6.408, 5.668, 5.591], [9.624, 2.946, 6.252], [3.662, 4.682, 1.095], [8.337, 7.033, 1.982], [8.69, 5.291, 4.333], [5.173, 2.295, 10.432]], "O": [[8.156, 6.595, 0.278], [6.442, 0.628, 8.345], [10.182, 0.097, 2.627], [7.982, 2.067, 2.622], [7.257, 4.591, 1.602], [4.613, 9.251, 7.335], [1.479, 0.01, 5.074], [2.908, 7.308, 5.683], [9.446, 1.485, 5.121], [9.756, 4.127, 4.97], [4.762, 3.497, 3.91], [4.578, 2.829, 8.828], [8.085, 6.31, 5.768], [7.729, 10.283, 3.613], [9.815, 9.276, 5.249], [8.103, 10.018, 9.98], [2.079, 1.453, 7.16], [7.355, 9.664, 6.225], [5.353, 7.172, 0.268], [1.364, 9.094, 7.459], [0.253, 6.719, 6.021], [8.93, 3.483, 9.615], [2.401, 3.484, 1.922], [1.775, 5.562, 3.673], [6.79, 7.44, 2.804], [1.97, 10.161, 1.553], [2.066, 2.99, 4.79], [3.957, 1.003, 0.31], [4.907, 3.357, 1.277], [5.182, 9.808, 4.587], [3.049, 4.291, 7.389], [9.166, 5.707, 8.31], [1.844, 2.828, 9.587], [6.478, 4.937, 8.95], [6.638, 1.824, 5.314], [0.355, 8.512, 0.025], [9.0, 8.657, 1.585], [6.089, 9.946, 1.305], [4.444, 6.524, 8.024], [9.358, 6.145, 3.018], [1.462, 0.04, 9.462], [2.253, 6.005, 1.283], [5.612, 4.421, 6.529], [6.947, 4.764, 4.159], [4.671, 5.543, 2.348], [0.336, 3.664, 7.293], [3.327, 8.463, 9.763], [5.624, 7.204, 5.528], [3.349, 1.205, 3.627], [6.922, 1.998, 0.054], [3.806, 5.069, 9.922], [1.153, 8.203, 3.203], [1.605, 6.686, 8.983], [8.177, 2.948, 7.315], [9.317, 8.318, 7.768], [10.456, 4.286, 1.104], [3.872, 8.013, 2.643], [9.735, 0.51, 7.695], [4.253, 1.787, 6.137], [9.408, 1.382, 0.391], [6.985, 7.868, 8.925]], "Y": [[5.483, 9.309, 9.633], [4.103, 10.193, 2.379], [0.564, 4.659, 9.273], [1.571, 4.888, 5.812]], "Zr": [[6.744, 8.73, 4.484], [8.912, 8.237, 9.811], [8.083, 0.115, 1.54], [1.949, 1.255, 0.398], [1.265, 8.37, 5.46], [5.611, 0.272, 6.567], [8.649, 3.32, 1.114], [8.254, 1.44, 9.096]]}}, "run_times": ["melt and quench on the learned potential PET-MAD-S 1.6 (with VASP's single points, to correct its pressure), 6 runs (96 to 99 atoms): 5,941 to 7,330 s each on 4 vCPUs (AMD EPYC).", "r²SCAN+rVV10 relaxation in VASP, 6 runs (96 to 99 atoms): 213 to 531 s each on 16 vCPUs (AMD EPYC).", "r²SCAN response to a field in VASP, 4 runs (96 to 99 atoms): 1,618 to 2,201 s each on 16 vCPUs (AMD EPYC, Intel Xeon).", "r²SCAN+rVV10 force constants in VASP, 4 runs (96 to 99 atoms): 343 to 778 s each on 16 vCPUs (AMD EPYC, Intel Xeon).", "r²SCAN+rVV10 elastic constants in VASP, 6 runs (96 to 99 atoms): 865 to 1,235 s each on 16 vCPUs (AMD EPYC).", "HSE06 levels in VASP, 4 runs (96 to 99 atoms): 159 to 292 s each on 16 vCPUs (AMD EPYC, Intel Xeon).", "r²SCAN optical spectrum in VASP, 4 runs (96 to 99 atoms): 458 to 1,223 s each on 16 vCPUs (AMD EPYC, Intel Xeon)."]}